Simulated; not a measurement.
{"formula": "La2MgZnSe5", "space_group": "Cmc2_1", "property": "orbital make-up of the electronic states", "method": {"name": "r²SCAN, with Löwdin's projections of the states", "program": "our DFT code", "known_error": "In our tests on 61 crystals, our DFT code and VASP agreed within 0.05 eV on a centre and 1 point on a share nine times in ten, but another choice of orbitals often changes a share by 10 to 60% of itself, and typically moves a centre by 0.1 eV, or by 0.3 for an early metal's d and 0.7 for a metal's p."}, "notes": ["Our DFT code projects the states on free atoms' orbitals, made orthogonal by Löwdin's method, and our own script averages over energy, so counts and shares are approximate.", "A shell's centre is the mean energy of the middle 80% of its filled states, over all its element's atoms, and its marks are the means around their 10% and 90% points. Its count includes its share of the bonds, so a formally empty shell has one too.", "In our tests against measurement (in arXiv:1505.05245 and arXiv:2007.11150), r²SCAN put the d states of Zn and Cd 1.6 to 3.2 eV too high.", "The shares of the highest filled and the lowest empty state are means over any states that are degenerate with them. Those within 0.3 eV can differ, since a flatter band nearby can outweigh that state.", "The rest of the states lies in shells that aren't named, such as most elements' outer s, or in no orbital, as between the atoms. Most metals' empty p shells aren't projected on, so their neighbours' counts and shares take in part of that weight.", "The d shell of La is wide enough to take in part of the neighbours' states, so its weight in the filled states can be too high.", "The f shell of La is empty in the free atom, so its count is mixed in from other states, and its weight in the filled states depends much on the projection.", "r²SCAN puts the empty f levels of La too low, so their share of the lowest empty states can be too high.", "These states are calculated without spin–orbit coupling, which would split Se 4p.", "The remaining notes are on the crystal's structure and ground state.", "The gap in r²SCAN is typically 20 to 30% too narrow, by our tests."], "structure": {"cell": {"a": 4.119, "b": 17.619, "c": 12.137}, "sites": [["La", "4a", 0, 0.1149, 0], ["La", "4a", 0, 0.1319, 0.3837], ["Mg", "4a", 0, 0.2036, 0.6749], ["Zn", "4a", 0, 0.4423, 0.2339], ["Se", "4a", 0, 0.0483, 0.63], ["Se", "4a", 0, 0.2882, 0.0246], ["Se", "4a", 0, 0.3115, 0.33], ["Se", "4a", 0, 0.3544, 0.6871], ["Se", "4a", 0, 0.4969, 0.9118]], "relaxed_in": "r²SCAN", "starting_structure": "a calculated one from the Alexandria database"}, "values": {"filled_shells": {"La 5d": {"electrons_per_atom": 1.8, "centre_eV": null, "lower_mark_eV": null, "upper_mark_eV": -1.2}, "La 4f": {"electrons_per_atom": 0.2, "centre_eV": -1.58, "lower_mark_eV": -3.2, "upper_mark_eV": -0.6}, "Zn 3d": {"electrons_per_atom": 10.0, "centre_eV": -6.57, "lower_mark_eV": -6.7, "upper_mark_eV": -6.2}, "Se 4p": {"electrons_per_atom": 4.9, "centre_eV": -2.23, "lower_mark_eV": -4.2, "upper_mark_eV": -0.8}}, "shares_within_0.3_eV_of_the_valence_band_top_percent": {"Se 4p": 89, "La 5d": 4, "La 4f": 2, "Zn 3d": 1, "the rest": 4}, "shares_within_0.3_eV_of_the_conduction_band_bottom_percent": {"La 5d": 68, "Se 4p": 13, "La 4f": 12, "the rest": 8}, "shares_of_the_highest_filled_state_percent": {"Se 4p": 94, "La 5d": 2, "La 4f": 1, "Zn 3d": 1, "the rest": 2}, "shares_of_the_lowest_empty_state_percent": {"La 5d": 69, "Se 4p": 16, "La 4f": 8, "the rest": 7}}, "ground_state": {"method": "r²SCAN", "program": "our DFT code", "energy_above_hull_meV_per_atom": 17, "magnetic_order": "none"}, "notes_on_the_results": {"notes": ["Part of La 5d lies far down, among the s bands, which pull its lower mark down to −11.5 eV, and can pull its centre too, which comes out at −3.34 eV, so neither is given as a value.", "Energies are from the valence-band top, and states are counted down to −12 eV, or −17 for La 5d, Zn 3d and Se 4p. A shell may have gaps between its marks, so its centre is a mean and needn't be a level. Weight in a distant band can pull a mark far out, and the centre too."]}, "run_times": {"this_property": ["Our DFT code, r²SCAN single point with density of states (18 atoms, 108 k-points, 980-point k-mesh for the density of states): 2.4 min on 16 vCPUs (AMD EPYC)."]}}